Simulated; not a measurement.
{"formula": "PbIr4S8", "space_group": "C2", "property": "band gap", "method": {"name": "HSE06, without phonons or spin–orbit coupling, but for the values that name the coupling", "program": "dft", "known_error": "In our tests on nine compounds of Pd, Pt or Ir without moments, none an oxide, fluoride or chloride, HSE06 missed the measured gap by 0.3 eV on average, either way."}, "notes": ["In our tests on eight semiconductors of Ru or Ir, HSE06's gaps were 0.3 eV wider than measured on average, and r²SCAN's were the nearer in six.", "HSE06's band edges were sought on its k-mesh, at points where the ground state's bands lie at or near their edges, and where its own levels pointed to a narrower gap. So a place that symmetry doesn't fix is usually taken from those bands, and is only rough.", "The change that spin–orbit coupling makes to the gap is from HSE06 made self-consistent with it.", "Coordinates of k are in the reciprocal axes of the conventional cell.", "The remaining notes are on the crystal's structure and ground state.", "The crystal's structure is within 0.1 Å of space group C2/m."], "structure": {"cell": {"a": 15.302, "b": 3.587, "c": 10.597, "beta": 125.75}, "sites": [["Pb", "2a", 0, 0, 0], ["Ir", "4c", 0.1318, 0.5135, 0.4603], ["Ir", "4c", 0.1554, 0.0137, 0.8226], ["S", "4c", 0.0394, 0.5136, 0.7753], ["S", "4c", 0.0961, 0.0135, 0.5658], ["S", "4c", 0.1747, 0.0135, 0.3543], ["S", "4c", 0.2193, 0.0137, 0.0884]], "relaxed_in": "r²SCAN", "starting_structure": "a guess, made by putting other elements into another crystal's structure, and relaxing or resizing it with learned potentials"}, "values": {"band_gap_eV": 0.52, "gap_type": "indirect", "valence_top_at": "near k = (0.03, 0.18, −0.03)", "conduction_bottom_at": "near k = (0.07, 0.53, −0.2)", "least_direct_gap_eV": 1.19, "least_direct_gap_at": "zone-boundary point k = (0.5, 0.5, 0)", "band_gap_with_spin_orbit_eV": 0.4, "least_direct_gap_with_spin_orbit_eV": 1.04}, "ground_state": {"method": "r²SCAN", "program": "dft", "energy_above_hull_meV_per_atom": 0, "band_gap_eV": 0.1, "band_gap_with_spin_orbit_eV": 0.0, "magnetic_order": "none"}, "notes_on_the_results": {"notes": ["The remaining notes are on the crystal's structure and ground state.", "Spin–orbit coupling takes the ground state's density of states at the Fermi level from 0.00 to 0.11 per eV per atom."]}, "run_times": {"this_property": ["HSE06 single point with band energies, 3 runs (13 atoms): from 26 s (48 k-points, bands at 6 k-points) to 84 s (81 k-points, bands at 8 k-points) on 16 vCPUs, summing to 2.6 min.", "HSE06 single point, 3 runs (13 atoms): from 24 s (36 k-points) to 44 s (81 k-points) on 16 vCPUs (Intel Xeon), summing to 1.7 min.", "HSE06+SOC single point with band energies (13 atoms, 48 k-points, bands at 2 k-points): 4.4 min on 32 vCPUs (Intel Xeon).", "Together these used 3.5 vCPU-hours."]}}